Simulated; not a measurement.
{"formula": "CuS", "space_group": "Cmcm", "property": "orbital make-up of the electronic states", "method": {"name": "r²SCAN, with Löwdin's projections of the states", "program": "our DFT code", "known_error": "In our tests on 61 crystals, our DFT code and VASP agreed within 0.05 eV on a centre and 1 point on a share nine times in ten, but another choice of orbitals often changes a share by 10 to 60% of itself, and typically moves a centre by 0.1 eV, or by 0.3 for an early metal's d and 0.7 for a metal's p."}, "notes": ["Our DFT code projects the states on free atoms' orbitals, made orthogonal by Löwdin's method, and our own script averages over energy, so counts and shares are approximate.", "A shell's centre is the mean energy of the middle 80% of its filled states, over all its element's atoms, and its marks are the means around their 10% and 90% points. Its count includes its share of the bonds, so a formally empty shell has one too.", "Energies are from the Fermi level, and states are counted down to −12 eV, or −17 for S 3p. A shell may have gaps between its marks, so its centre is a mean and needn't be a level. Weight in a distant band can pull a mark far out, and the centre too.", "Densities of states are of both spins, and are converged to about 5%, except beside narrow peaks and in dips. Those at the Fermi level are averaged over about 0.1 eV, so beside a steep edge they take in its tail.", "The rest of the states lies in shells that aren't named, such as most elements' outer s, or in no orbital, as between the atoms. Most metals' empty p shells aren't projected on, so their neighbours' counts and shares take in part of that weight.", "The remaining notes are on the crystal's structure and ground state.", "A real form can lie above another if it is made at high pressure or temperature. DFT can also misrank two forms, as r²SCAN puts rutile above anatase, and hcp Co above bcc."], "caution": "The crystal's structure or ground state is in some doubt; see the notes after the results.", "structure": {"cell": {"a": 3.76, "b": 6.549, "c": 16.327}, "sites": [["Cu", "4c", 0, 0.1372, 0.25], ["Cu", "8f", 0, 0.1627, 0.6072], ["S", "4c", 0, 0.8055, 0.25], ["S", "8f", 0, 0.4967, 0.5644]], "relaxed_in": "r²SCAN", "starting_structure": "a measured one from the Crystallography Open Database"}, "values": {"filled_shells": {"Cu 3d": {"electrons_per_atom": 9.7, "centre_eV": -2.42, "lower_mark_eV": -4.4, "upper_mark_eV": -1.2}, "S 3p": {"electrons_per_atom": 4.7, "centre_eV": -4.54, "lower_mark_eV": -6.8, "upper_mark_eV": -0.9}}, "states_at_the_fermi_level_per_eV_per_atom": 0.28, "mean_states_per_eV_per_atom_in_ranges_from_the_fermi_level": {"−1.5 to 0 eV": 0.81, "−0.3 to 0 eV": 0.33, "0 to 0.3 eV": 0.25, "0 to 1.5 eV": 0.12}, "shares_at_the_fermi_level_percent": {"S 3p": 51, "Cu 3d": 43, "the rest": 6}, "states_at_the_fermi_level_per_eV_per_atom_of_its_element": {"Cu 3d": 0.24, "S 3p": 0.29}}, "ground_state": {"method": "r²SCAN", "program": "our DFT code", "energy_above_hull_meV_per_atom": 8, "magnetic_order": "none"}, "notes_on_the_results": {"notes": ["Within 1.5 eV of the Fermi level the density of states, per eV and atom and averaged over about 0.1 eV, is highest (1.28) at the lower end of that range. Within 1.5 eV of the Fermi level it is lowest (0.005) at +1.15 eV.", "The remaining notes are on the crystal's structure and ground state.", "The crystal lies 8 meV per atom above another structure of this formula, one from our own calculations in space group R-3m."]}, "run_times": {"this_property": ["Our DFT code, r²SCAN single point with density of states (12 atoms, 363 k-points, 1,600-point k-mesh for the density of states): 29 s on 16 vCPUs (AMD EPYC)."]}}